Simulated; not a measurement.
{"formula": "BaAgSn2S4", "space_group": "Cmcm", "property": "electric field gradients and quadrupole couplings", "method": {"name": "r²SCAN+rVV10", "program": "dft", "known_error": "In our tests on 74 crystals, 83 quadrupole couplings of various elements lay typically 10% from the measured ones, and within 25% four times in five, though small ones can be far off."}, "notes": ["The gradients are for atoms at rest. Vzz is the tensor's principal value of largest size. A coupling is the size of eQVzz/h, for the isotope's tabulated quadrupole moment Q (Stone, IAEA, INDC(NDS)-0833, 2021). A site's number counts its element's sites in the structure's order.", "Spin–orbit coupling is left out, which can move the gradients at and beside Sn. In our tests it moved some heavy elements' by next to nothing, and Bi's in Bi₂Se₃ by over half."], "caution": "Some of these results are doubtful; see the notes after them.", "values": {"sites": {"Ag": {"Vzz_1e21_V_per_m2": -5.76, "asymmetry": 0.6}, "Ba": {"Vzz_1e21_V_per_m2": -5.25, "asymmetry": 0.78, "isotope": "137Ba", "quadrupole_coupling_size_MHz": 30.0, "highest_NQR_line_MHz": 16.4}, "Sn": {"Vzz_1e21_V_per_m2": -4.62, "asymmetry": 0.68}, "S1": {"Vzz_1e21_V_per_m2": -11.6, "asymmetry": 0.64, "Vzz_axis": "at 89° to its shortest bond (to Sn)", "isotope": "33S", "quadrupole_coupling_size_MHz": 19.4, "highest_NQR_line_MHz": 10.4}, "S2": {"Vzz_1e21_V_per_m2": 3.86, "asymmetry": 0.69, "Vzz_axis": "along c", "isotope": "33S", "quadrupole_coupling_size_MHz": 6.49, "highest_NQR_line_MHz": 3.49}, "S3": {"Vzz_1e21_V_per_m2": 4.9, "asymmetry": 0.57, "Vzz_axis": "along its bonds to Ag and Sn", "isotope": "33S", "quadrupole_coupling_size_MHz": 8.22, "highest_NQR_line_MHz": 4.33}}}, "structure": {"cell": {"a": 4.196, "b": 13.149, "c": 14.154}, "sites": [["Ag", "4c", 0, 0.1515, 0.25], ["Ba", "4c", 0, 0.8805, 0.25], ["Sn", "8f", 0, 0.3716, 0.5547], ["S", "4a", 0, 0, 0], ["S", "4c", 0, 0.554, 0.25], ["S", "8f", 0, 0.2702, 0.1083]], "relaxed_in": "r²SCAN+rVV10", "starting_structure": "a calculated one from the Alexandria database"}, "ground_state": {"method": "r²SCAN+rVV10", "program": "dft", "energy_above_hull_meV_per_atom": 117, "magnetic_order": "none"}, "notes_on_the_results": {"notes": ["By Löwdin's projections, S1's p orbital along the axis of Vzz holds 1.78 electrons, and the two across it 1.44 each on average; S2's p orbital along the axis of Vzz holds 1.51 electrons, and the two across it 1.64 each on average; S3's p orbital along the axis of Vzz holds 1.51 electrons, and the two across it 1.61 each on average. These counts move charge from anions to cations, so they compare only between sites with like neighbours, and to about 0.03 electron. In our tests such counts followed large changes of a gradient, but not always those of about 10%.", "At Ag, Ba and Sn, a coarser mesh of k-points may change the gradient by up to a quarter, or by 0.04 × 10²¹ V/m² where it is small."]}, "run_times": {"this_property": ["r²SCAN+rVV10 single point with electric field gradients, 2 runs (16 atoms): 11 s (240 k-points) and 16 s (450 k-points) on 16 vCPUs (AMD EPYC).", "r²SCAN+rVV10 single point (16 atoms, 240 k-points): 15 s on 16 vCPUs (AMD EPYC).", "Together these used 11 vCPU-minutes."]}}